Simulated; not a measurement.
{"formula": "AgGaSe2", "space_group": "I-42d", "property": "Bader charges", "method": {"name": "r²SCAN, with Bader's analysis of the density", "program": "our DFT code", "known_error": "In our tests on over 100 crystals, our DFT code's and VASP's mean charges of an element differed by 0.01 e in the median, and by about 0.3 e at most, in perchlorates, where our DFT code's match a calculation with all the electrons."}, "notes": ["A Bader charge is not an oxidation state: in a salt it's usually smaller, and in an alloy it also counts how the atoms share the space.", "Our own script averages the atoms' charges, and gives any maximum of the density on a bond between two like atoms of a non-metal or metalloid to those atoms.", "The remaining notes are on the crystal's structure and ground state.", "r²SCAN puts Cu's and Ag's filled d levels too high, so such a compound's gap is typically 0.6 to 1.1 eV too narrow, and can close."], "values": {"mean_charges_e": {"Ag": 0.35, "Ga": 1.09, "Se": -0.72}, "mean_basin_volumes_Å3": {"Ag": 23.5, "Ga": 14.8, "Se": 30.6}}, "structure": {"cell": {"a": 6.016, "c": 10.995}, "sites": [["Ag", "4a", 0, 0, 0], ["Ga", "4b", 0, 0, 0.5], ["Se", "8d", 0.2823, 0.25, 0.125]], "relaxed_in": "r²SCAN", "starting_structure": "a measured one from the Crystallography Open Database"}, "ground_state": {"method": "r²SCAN", "program": "our DFT code", "energy_above_hull_meV_per_atom": 0, "magnetic_order": "none"}, "run_times": {"this_property": ["Our DFT code, r²SCAN single point with Bader charges (8 atoms, 200 k-points): 21 s on 4 vCPUs (Intel Xeon)."]}}